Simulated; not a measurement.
{"series": "Mo((CH3)3CN)2Cl2* + Al* → Mo((CH3)3CN)2Cl* + AlCl* on Mo(110)", "what_changes": "the layer that covers the face", "about": "These values are gathered from the members' own records, and the series may have further members that aren't given here. A pair of members is compared in the methods that have both. The methods disagree on it if two put it in opposite orders, each by more than any stated margin, and it's otherwise too close to tell if one is within that margin. Signs are counted likewise. A percentage is null where the mean size is within the margin. Agreement between methods doesn't show that they're right.", "quantities": [{"quantity": "the top above the reactants, in eV", "methods_and_checks": ["Plane-wave PAW DFT. rev-vdW-DF2 made the structures and vibrations, from starts that learned potentials proposed, and r²SCAN+rVV10, optB88-vdW and RPBE are single points on those structures. optB88-vdW is close kin to rev-vdW-DF2, so their agreement shows little. RPBE has no dispersion, so it binds large fragments too weakly, to the slab and to each other. A star marks what is adsorbed. Energies are electronic, with no zero-point energy unless they say so. PET-MAD ran with D3 dispersion. A covered cell keeps its whole layer, and no barrier to getting through that is counted. Against 15 barriers of small molecules on Ru, Rh, Ir and NiAl, derived from measurements (three are those of functionals that match molecular beams, one of them RPBE), the mean absolute error was 0.41 eV (46% of the mean size) in rev-vdW-DF2, 0.50 (55%) in r²SCAN+rVV10, 0.35 (39%) in optB88-vdW and 0.16 (18%) in RPBE. On average rev-vdW-DF2 put the 7 from the gas 0.56 eV (77%) too low, the 5 splittings on the surface 0.29 eV (31%) too low and the 3 recombinations 0.28 eV (22%) too high. In rev-vdW-DF2, 29 differences between them of over 0.2 eV (0.87 on average) were 58% off, and 86% had the right sign. So rev-vdW-DF2 missed our pass mark (0.2 eV and 25%, with differences under 50% off and 85% right in sign). RPBE met it. Trends between faces are barely tested. No measured case had a halogen, a precursor or a large ligand, or was on Mo or a silicide. That check is of clean faces. Among spectators only two values were checked, water's binding among O on Ru and CO's barrier to burning among O on Rh (with 0.44 of a layer, against the measured 0.5), and the mean absolute error was 0.18 eV (20% of the mean size) in rev-vdW-DF2, 0.33 (37%) in r²SCAN+rVV10, 0.18 (21%) in optB88-vdW and 0.27 (30%) in RPBE. These are too few for a pass."], "members": [{"member": "none", "note": "The Mo–Cl distance is already 3.12 Å in the minimum before this saddle, which is past what counts as a bond. ", "rev-vdW-DF2": 0.55, "r²SCAN+rVV10": 0.58, "optB88-vdW": 0.66, "RPBE": 1.01}, {"member": "Al*, 25 in the cell, or 14.3 a nm²", "note": "Its own record lists doubts.", "rev-vdW-DF2": 0.41, "r²SCAN+rVV10": 0.6, "optB88-vdW": 0.39, "RPBE": 0.37}], "agreement": {"margin": 0.05, "all methods but RPBE": {"on_each_member's_sign": {"agree": 2, "disagree": 0}, "on_each_pair's_order": {"agree": 0, "disagree": 0, "too_close_to_tell": 1}}, "all methods": {"on_each_member's_sign": {"agree": 2, "disagree": 0}, "on_each_pair's_order": {"agree": 0, "disagree": 0, "too_close_to_tell": 1}}, "r²SCAN+rVV10 against rev-vdW-DF2": {"on_each_member's_sign": {"agree": 2, "disagree": 0}, "on_each_pair's_order": {"agree": 0, "disagree": 0, "too_close_to_tell": 1}, "mean_difference": 0.11, "mean_absolute_difference_as_percent_of_the_mean_size": 22.9, "mean_absolute_difference_in_changes_between_members_as_percent_of_their_mean_size": 114.3}, "optB88-vdW against rev-vdW-DF2": {"on_each_member's_sign": {"agree": 2, "disagree": 0}, "on_each_pair's_order": {"agree": 1, "disagree": 0}, "mean_difference": 0.045, "mean_absolute_difference_as_percent_of_the_mean_size": 13.5, "mean_absolute_difference_in_changes_between_members_as_percent_of_their_mean_size": 92.9}, "RPBE against rev-vdW-DF2": {"on_each_member's_sign": {"agree": 2, "disagree": 0}, "on_each_pair's_order": {"agree": 1, "disagree": 0}, "mean_difference": 0.21, "mean_absolute_difference_as_percent_of_the_mean_size": 52.1, "mean_absolute_difference_in_changes_between_members_as_percent_of_their_mean_size": 357.1}}}]}